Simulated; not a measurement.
{"formula": "CsRbTcO4", "space_group": "P2_1/m", "property": "band gap", "method": {"name": "HSE06, without phonons or spin–orbit coupling", "program": "dft", "known_error": "In our one test on a magnet of a 4d or 5d metal HSE06's gap was about 2 eV wider than the measured one, and in 44 magnetic insulators of 3d metals it missed by 0.7 eV on average."}, "notes": ["Whether the gap is direct is judged in the zone of the magnetic cell, which is twice as large as the crystal's primitive cell and folds its bands.", "An atomic sphere holds only a third to three quarters of a 4d or 5d ion's spin.", "The remaining notes are on the crystal's structure and ground state.", "r²SCAN can choose the wrong magnetic order, or give one to a crystal that really has none."], "caution": "Some of these results are doubtful; see the notes after them.", "values": {"band_gap_eV": 1.83, "gap_type": "indirect, but nearly direct", "least_direct_gap_eV": 1.85, "sizes_of_the_largest_moments_within_atomic_spheres_μB": {"Tc": 0.42}}, "structure": {"cell": {"a": 5.878, "b": 6.316, "c": 8.353, "beta": 106.58}, "sites": [["Cs", "2e", 0.1492, 0.25, 0.1218], ["Rb", "2e", 0.7971, 0.25, 0.4876], ["Tc", "2e", 0.3962, 0.25, 0.7398], ["O", "2e", 0.318, 0.25, 0.516], ["O", "2e", 0.7082, 0.25, 0.8043], ["O", "4f", 0.2594, 0.0268, 0.7999]], "relaxed_in": "r²SCAN", "starting_structure": "a calculated one from the Alexandria database"}, "ground_state": {"method": "r²SCAN", "program": "dft", "energy_above_hull_meV_per_atom": 25, "band_gap_eV": 0.43, "magnetic_order": "antiferromagnetic", "kind_of_order_is_decided_in_this_method": false}, "notes_on_the_results": {"notes": ["HSE06 can hold up moments and open a false gap in a compound of a 4d or 5d metal that is really a metal, as many ruthenates and molybdates are.", "The remaining notes are on the crystal's structure and ground state.", "The magnetic order is undecided, since the lowest states are too close to rank with confidence.", "The gap depends on the order: in r²SCAN and on the same k-points, another state, with a net moment of 1.0 μB per formula unit, has a gap that is 0.14 eV narrower."]}, "run_times": {"this_property": ["HSE06 single point with band energies (28 atoms, 12 k-points, bands at 5 k-points, spin-polarised): 56 s on 32 vCPUs (Intel Xeon)."]}}